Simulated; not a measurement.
{"formula": "Sc6Co2Bi", "space_group": "Immm", "property": "Bader charges", "method": {"name": "r²SCAN, with Bader's analysis of the density", "program": "our DFT code", "known_error": "In our tests on over 100 crystals, our DFT code's and VASP's mean charges of an element differed by 0.01 e in the median, and by about 0.3 e at most, in perchlorates, where our DFT code's match a calculation with all the electrons."}, "notes": ["Sites are numbered by element in the order of the structure's list, and are given only where an element's atoms differ by 0.05 e or more.", "A Bader charge is not an oxidation state: in a salt it's usually smaller, and in an alloy it also counts how the atoms share the space.", "Our own script averages the atoms' charges, and gives any maximum of the density on a bond between two like atoms of a non-metal or metalloid to those atoms.", "Electrons between the atoms, as in an electride, count as an atom's unless the density has a maximum there.", "The values leave out spin–orbit coupling.", "The remaining notes are on the crystal's structure and ground state.", "r²SCAN puts the magnetic metals Cr, Fe and Co too low in energy beside many of their compounds, so one that has been made can seem unstable, most of all where that element is among its competing phases."], "caution": "The crystal's structure or ground state is in some doubt; see the notes after the results.", "structure": {"cell": {"a": 8.95, "b": 9.032, "c": 9.223}, "sites": [["Sc", "8l", 0, 0.2768, 0.2342], ["Sc", "8m", 0.1904, 0, 0.1765], ["Sc", "8n", 0.2845, 0.3138, 0], ["Co", "4g", 0, 0.1505, 0], ["Co", "4i", 0, 0, 0.3815], ["Bi", "2b", 0, 0.5, 0.5], ["Bi", "2d", 0.5, 0, 0.5]], "relaxed_in": "r²SCAN", "starting_structure": "a calculated one from the Alexandria database"}, "values": {"mean_charges_e": {"Sc": 1.13, "Co": -2.39, "Bi": -1.98}, "charges_of_unlike_sites_e": {"Sc1": 0.92, "Sc2": 1.27, "Sc3": 1.2, "Co1": -2.32, "Co2": -2.46, "Bi1": -2.09, "Bi2": -1.88}, "mean_basin_volumes_Å3": {"Sc": 15.3, "Co": 26.8, "Bi": 41.1}}, "ground_state": {"method": "r²SCAN", "program": "our DFT code", "energy_above_hull_meV_per_atom": 48, "magnetic_order": "antiferromagnetic", "kind_of_order_is_decided_in_this_method": false}, "notes_on_the_results": {"notes": ["The remaining notes are on the crystal's structure and ground state.", "The magnetic order is undecided, since the lowest states are too close to rank with confidence. DFT often gives a metal weak moments that the real one lacks, so this one's may not be real."]}, "run_times": {"this_property": ["Our DFT code, r²SCAN single point with Bader charges (36 atoms, 128 k-points, spin-polarised): 4.4 min on 16 vCPUs (AMD EPYC)."]}}